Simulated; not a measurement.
{"material": "amorphous SiO₂/largely crystalline HfO₂ with an oxide layer of 75% Ge and 25% Po", "family": "dipole layers between amorphous silica and largely crystalline hafnia", "design": {"dopant": "Po", "codopant": "Ge", "share": 75}, "added_cations_1e14_per_cm2": {"Ge": 5.44, "Po": 1.81}, "method": "Learned potentials made this structure. NEP89 quenched the two films, and PET-MAD relaxed them, and then, with every mass set to 25 u, melted the middle of the stack at 5000 K, held it at 3200 K for 4.5 ps, cooled it to 1400 K in 9 ps and then to 100 K, and relaxed it. r²SCAN at 500 eV (PAW, Γ point, dipole correction) then relaxed it for up to 12 steps, towards 0.12 eV/Å. Atoms tagged 0 stayed where the potentials put them, and those tagged 2 moved as one body. The undoped stacks' and crystalline oxides' values were calculated beforehand in the DFT code, with the same PAW files. A threshold shift is the vacuum step of a blank, which is the same stack with a layer of HfO₂, less this stack's.", "check_against_measurements": "This method missed its check: for six elements, differences between mean shifts were 0.32 V off, where 0.25 was allowed and predicting no change gives 0.44. That supports a large change's direction, and not its size. The other quantities are unchecked. No measured shift was compared for Ge. No measured shift was compared for Po.", "limits": "There is no silicon channel, gate metal or fixed charge, and the layer was put at the interface by hand. The potentials have no explicit long-range electrostatics. PET-MAD's energies favour large dipoles more than r²SCAN's do, so it probably exaggerates differences between layers. The slab's free faces can set its gap. The melt's height is fixed by an assumed volume for each oxide, which the added thickness mostly repeats.", "note": "This is one small glass. Its step scatters from glass to glass by 0.6 to 1.2 V, depending on the layer, so only the mean of many is a prediction. A state's shares are as the DFT code divides it among the atoms, and another division would give other shares.", "zero_of_the_shifts": "The blank only adds HfO₂ to HfO₂, which should shift nothing, yet its vacuum step lies 0.26 ± 0.05 V from that of the stack with no layer, for an unknown cause. So the zero of these shifts is unsure by about that much, and those from the blank were mostly more negative than the measured ones.", "threshold_shift_of_all_cells_V": {"mean": -0.609, "standard_error": 0.074, "cells": 126, "mean_from_the_stack_with_no_layer": -0.348}, "r2SCAN": {"vacuum_step_hafnia_less_silica_eV": -0.933, "slab_gap_eV": 3.722, "highest_filled_state_shares": {"O": 0.96, "Si": 0.04, "Hf": 0.0, "Ge": 0.0, "Po": 0.0}, "lowest_empty_state_shares": {"O": 0.48, "Si": 0.01, "Hf": 0.29, "Ge": 0.12, "Po": 0.11}, "threshold_shift_V": -0.455, "largest_force_left_eV_per_angstrom": 0.037, "dopants": {"Ge": {"effective_coordination_number": 4.36, "oxygen_bond_angstrom": 1.786, "share_of_its_oxygens_on_Si": 0.32, "share_of_its_oxygens_on_Hf": 0.56}, "Po": {"effective_coordination_number": 3.77, "oxygen_bond_angstrom": 2.082, "share_of_its_oxygens_on_Si": 0.0, "share_of_its_oxygens_on_Hf": 0.62}}, "Si_O_Si_bridges": 43, "oxygens_on_one_Si": 10, "O_O_bonds": 0}, "structure_from_the_learned_potentials": {"cell_angstrom": [10.5, 10.5, 29.0], "elements": "O O O Si O O Si Si O O O O O O Si O O Si Si O O O Si O O Si Si Si Si O O O Si Si O O O O O O O O O Si O Si O O O O O O Si Si Si O Si O Si O Si O O Si O Si Si O O O O O O O Hf O O O Hf O O O Hf O O O O Hf Hf Hf O Hf Hf Hf O Hf Hf O Hf O Hf Hf O O O Hf Hf O O O O O Hf O O O Hf O O O Hf Hf O Hf O Hf Hf O O O O O O O O O Hf O O O O O O O O O O Ge Po O Ge O Ge Po O O Ge O O O Ge O O Ge O O O O", "tags": "001010111011001110000110000011110101011110001100110011000111111100001100212122211211121222112121112111212212211112122212222121111112221122221212111111111111111111111111", "positions_angstrom": [[1.993, 1.491, 8.732], [4.124, 2.274, 7.335], [2.377, 8.854, 12.18], [9.264, 4.665, 5.811], [8.629, 9.245, 10.058], [5.684, 2.677, 5.304], [4.381, 9.499, 9.27], [6.682, 3.414, 12.488], [8.542, 1.364, 10.114], [8.797, 4.752, 7.365], [8.627, 3.894, 9.724], [0.837, 5.66, 9.523], [2.145, 7.383, 7.795], [10.11, 0.345, 8.487], [9.083, 2.779, 10.768], [0.524, 10.48, 11.322], [3.79, 3.548, 9.443], [0.971, 0.713, 7.724], [4.201, 2.12, 5.729], [4.209, 0.537, 5.367], [8.827, 8.846, 5.82], [8.237, 3.013, 12.151], [8.675, 0.033, 9.106], [0.707, 1.694, 6.442], [6.186, 9.282, 5.8], [2.077, 8.446, 6.562], [9.853, 7.606, 6.13], [4.667, 9.713, 6.188], [5.482, 9.613, 11.869], [4.9, 5.676, 10.555], [4.952, 8.07, 11.822], [0.123, 3.314, 10.958], [0.854, 7.152, 8.76], [2.652, 3.92, 13.013], [7.365, 2.613, 7.434], [5.843, 3.336, 11.105], [4.688, 10.034, 7.776], [2.87, 9.702, 9.814], [10.396, 5.77, 11.985], [0.844, 8.188, 10.0], [4.699, 10.444, 12.981], [10.065, 7.369, 7.756], [2.804, 2.816, 5.156], [7.881, 3.848, 8.352], [5.336, 10.259, 10.371], [8.004, 8.44, 11.29], [1.689, 9.894, 7.167], [1.978, 3.761, 7.433], [3.327, 2.464, 12.681], [6.36, 4.435, 8.756], [3.549, 8.567, 5.887], [7.71, 10.076, 7.824], [5.459, 7.173, 10.556], [0.769, 4.862, 10.961], [2.926, 2.761, 8.302], [8.186, 3.61, 5.138], [1.425, 3.113, 6.048], [4.893, 7.941, 9.244], [10.051, 6.865, 13.104], [9.137, 7.986, 12.35], [5.213, 4.226, 9.891], [7.091, 9.509, 12.148], [9.289, 6.136, 14.336], [1.591, 9.405, 10.828], [9.304, 6.249, 5.394], [7.235, 2.443, 5.812], [7.643, 9.903, 6.213], [7.726, 0.898, 5.521], [2.251, 4.671, 11.626], [4.464, 6.3, 17.998], [0.268, 4.088, 5.477], [0.856, 7.983, 5.579], [8.33, 4.829, 23.81], [4.255, 8.272, 20.157], [1.786, 3.076, 23.434], [0.771, 1.493, 16.792], [8.328, 1.33, 23.806], [0.314, 10.077, 22.049], [9.701, 8.326, 22.335], [1.192, 10.461, 18.877], [6.87, 10.015, 19.39], [0.312, 3.078, 22.047], [2.996, 9.799, 19.728], [2.332, 3.27, 16.082], [9.755, 4.612, 20.205], [3.037, 10.084, 21.851], [0.102, 4.878, 16.55], [1.786, 10.077, 23.436], [1.787, 6.576, 23.43], [7.037, 6.577, 23.438], [3.768, 4.716, 13.93], [3.282, 3.109, 19.716], [4.452, 8.329, 22.332], [3.508, 4.754, 16.712], [3.081, 8.329, 23.802], [5.696, 0.84, 18.442], [6.511, 6.009, 17.59], [9.455, 8.617, 20.105], [7.033, 3.076, 23.435], [9.314, 10.27, 18.087], [8.084, 3.449, 19.719], [2.88, 1.356, 16.729], [0.638, 1.328, 23.862], [5.442, 4.82, 16.034], [3.081, 4.826, 23.8], [9.7, 1.327, 22.335], [0.381, 3.127, 15.444], [5.889, 8.331, 23.862], [5.562, 3.076, 22.044], [9.535, 2.022, 14.539], [4.089, 1.211, 20.16], [2.526, 8.213, 18.038], [0.425, 4.474, 18.633], [3.039, 6.579, 21.846], [2.751, 9.225, 15.185], [5.565, 6.579, 22.048], [4.448, 1.326, 22.335], [0.64, 4.83, 23.86], [6.96, 7.902, 17.239], [8.288, 10.077, 21.851], [7.036, 10.077, 23.434], [9.698, 4.828, 22.335], [8.331, 8.327, 23.808], [8.003, 9.496, 16.685], [0.64, 8.324, 23.861], [2.981, 6.683, 19.638], [0.422, 8.38, 18.662], [0.818, 6.425, 18.982], [1.254, 3.741, 13.813], [9.812, 7.741, 16.913], [7.155, 5.068, 19.163], [8.287, 6.577, 21.852], [0.315, 6.576, 22.04], [5.888, 4.827, 23.859], [6.646, 0.389, 16.784], [1.689, 8.327, 20.287], [4.452, 4.827, 22.33], [5.886, 1.326, 23.861], [3.034, 3.073, 21.847], [3.079, 1.329, 23.81], [4.092, 4.857, 20.275], [8.284, 3.081, 21.85], [2.475, 4.713, 18.488], [5.567, 10.078, 22.042], [5.28, 7.172, 14.686], [7.099, 7.225, 10.702], [6.54, 4.878, 13.216], [0.019, 1.324, 18.505], [3.946, 8.029, 16.375], [6.572, 2.341, 19.253], [9.47, 6.23, 16.073], [4.08, 2.601, 17.858], [8.495, 10.096, 19.941], [9.514, 0.36, 13.364], [9.475, 2.87, 18.205], [3.868, 10.455, 17.875], [4.52, 1.559, 13.572], [8.69, 9.722, 14.87], [2.815, 6.407, 15.921], [0.759, 7.589, 13.894], [1.744, 9.023, 13.778], [1.325, 2.617, 19.24], [6.101, 2.299, 13.515], [5.331, 5.494, 14.335], [0.844, 0.002, 14.145], [4.0, 1.315, 15.191], [8.042, 5.402, 16.523], [9.407, 1.178, 20.142]]}, "structure_after_r2SCAN": {"cell_angstrom": [10.5, 10.5, 29.0], "elements": "O O O Si O O Si Si O O O O O O Si O O Si Si O O O Si O O Si Si Si Si O O O Si Si O O O O O O O O O Si O Si O O O O O O Si Si Si O Si O Si O Si O O Si O Si Si O O O O O O O Hf O O O Hf O O O Hf O O O O Hf Hf Hf O Hf Hf Hf O Hf Hf O Hf O Hf Hf O O O Hf Hf O O O O O Hf O O O Hf O O O Hf Hf O Hf O Hf Hf O O O O O O O O O Hf O O O O O O O O O O Ge Po O Ge O Ge Po O O Ge O O O Ge O O Ge O O O O", "tags": "001010111011001110000110000011110101011110001100110011000111111100001100212122211211121222112121112111212212211112122212222121111112221122221212111111111111111111111111", "positions_angstrom": [[1.993, 1.491, 8.732], [4.124, 2.274, 7.335], [2.427, 8.773, 12.118], [9.264, 4.665, 5.811], [8.667, 9.157, 9.998], [5.684, 2.677, 5.304], [4.373, 9.438, 9.247], [6.727, 3.205, 12.381], [8.518, 1.272, 10.107], [8.797, 4.752, 7.365], [8.603, 3.822, 9.732], [0.887, 5.632, 9.497], [2.145, 7.383, 7.795], [10.11, 0.345, 8.487], [9.116, 2.676, 10.717], [0.537, 10.419, 11.325], [3.794, 3.512, 9.446], [0.971, 0.713, 7.724], [4.201, 2.12, 5.729], [4.209, 0.537, 5.367], [8.827, 8.846, 5.82], [8.304, 2.868, 12.12], [8.685, -0.024, 9.09], [0.707, 1.694, 6.442], [6.186, 9.282, 5.8], [2.077, 8.446, 6.562], [9.853, 7.606, 6.13], [4.667, 9.713, 6.188], [5.515, 9.435, 11.843], [4.9, 5.569, 10.549], [4.981, 7.908, 11.77], [0.172, 3.179, 10.798], [0.854, 7.152, 8.76], [2.622, 3.585, 12.921], [7.365, 2.613, 7.434], [5.922, 3.186, 10.977], [4.688, 10.034, 7.776], [2.864, 9.677, 9.772], [10.344, 5.544, 11.9], [0.836, 8.16, 10.002], [4.759, 10.205, 13.008], [10.065, 7.369, 7.756], [2.804, 2.816, 5.156], [7.881, 3.848, 8.352], [5.339, 10.137, 10.376], [8.023, 8.289, 11.172], [1.689, 9.894, 7.167], [1.978, 3.761, 7.433], [3.371, 2.207, 12.436], [6.367, 4.458, 8.719], [3.549, 8.567, 5.887], [7.71, 10.076, 7.824], [5.452, 7.061, 10.469], [0.792, 4.733, 10.876], [2.926, 2.761, 8.302], [8.186, 3.61, 5.138], [1.425, 3.113, 6.048], [4.838, 7.861, 9.195], [10.042, 6.675, 12.988], [9.17, 7.808, 12.203], [5.242, 4.147, 9.852], [7.128, 9.324, 12.086], [9.229, 5.988, 14.196], [1.612, 9.368, 10.808], [9.304, 6.249, 5.394], [7.235, 2.443, 5.812], [7.643, 9.903, 6.213], [7.726, 0.898, 5.521], [2.226, 4.502, 11.636], [4.534, 5.903, 17.836], [0.268, 4.088, 5.477], [0.856, 7.983, 5.579], [8.483, 4.402, 23.617], [4.38, 7.86, 19.96], [1.939, 2.649, 23.241], [0.802, 0.968, 16.564], [8.481, 0.902, 23.613], [0.468, 9.65, 21.856], [9.854, 7.899, 22.142], [1.294, 10.031, 18.703], [6.997, 9.625, 19.168], [0.466, 2.651, 21.854], [3.103, 9.376, 19.554], [2.196, 2.954, 16.21], [9.95, 4.141, 20.002], [3.19, 9.657, 21.658], [0.088, 4.549, 16.35], [1.94, 9.65, 23.243], [1.94, 6.148, 23.237], [7.19, 6.149, 23.245], [3.741, 4.297, 13.93], [3.426, 2.701, 19.543], [4.606, 7.902, 22.14], [3.543, 4.396, 16.569], [3.234, 7.902, 23.609], [5.789, 0.464, 18.248], [6.575, 5.597, 17.485], [9.565, 8.207, 19.913], [7.186, 2.649, 23.242], [9.398, 9.878, 17.91], [8.256, 3.013, 19.526], [2.901, 1.002, 16.628], [0.791, 0.9, 23.669], [5.477, 4.478, 15.89], [3.234, 4.399, 23.608], [9.854, 0.9, 22.142], [0.328, 2.705, 15.384], [6.043, 7.903, 23.67], [5.716, 2.648, 21.852], [9.434, 1.678, 14.463], [4.24, 0.79, 19.968], [2.63, 7.829, 17.897], [0.562, 4.072, 18.398], [3.192, 6.151, 21.654], [2.796, 8.946, 15.115], [5.718, 6.151, 21.855], [4.601, 0.899, 22.142], [0.793, 4.402, 23.667], [6.951, 7.492, 17.074], [8.442, 9.65, 21.658], [7.189, 9.65, 23.242], [9.852, 4.4, 22.142], [8.484, 7.9, 23.615], [8.041, 9.082, 16.557], [0.793, 7.897, 23.668], [3.084, 6.273, 19.484], [0.521, 7.965, 18.473], [0.892, 6.022, 18.749], [1.278, 3.247, 13.754], [9.81, 7.371, 16.776], [7.346, 4.648, 19.002], [8.44, 6.15, 21.659], [0.468, 6.149, 21.848], [6.042, 4.4, 23.666], [6.679, -0.028, 16.572], [1.793, 7.897, 20.123], [4.605, 4.4, 22.138], [6.04, 0.899, 23.668], [3.187, 2.645, 21.655], [3.232, 0.901, 23.618], [4.282, 4.423, 20.09], [8.438, 2.653, 21.658], [2.591, 4.349, 18.412], [5.72, 9.651, 21.849], [5.184, 6.85, 14.5], [7.098, 7.119, 10.536], [6.535, 4.653, 13.107], [0.135, 0.892, 18.302], [3.994, 7.671, 16.228], [6.74, 1.929, 19.039], [9.447, 5.878, 15.918], [4.217, 2.223, 17.688], [8.617, 9.694, 19.753], [9.49, 0.039, 13.3], [9.628, 2.464, 17.935], [3.949, 10.073, 17.68], [4.526, 1.36, 13.433], [8.713, 9.32, 14.738], [2.83, 6.057, 15.822], [0.814, 7.335, 13.725], [1.771, 8.795, 13.714], [1.491, 2.156, 18.959], [6.121, 2.062, 13.358], [5.302, 5.168, 14.224], [0.805, -0.287, 14.095], [3.92, 1.21, 15.033], [8.022, 5.01, 16.302], [9.534, 0.79, 19.943]]}, "run_times": ["melt and quench of 2 cells with the learned potential PET-MAD, 64 runs (168 atoms): 3,401 to 5,595 s each on 4 vCPUs (AMD EPYC, Intel Xeon).", "r²SCAN relaxation, 128 runs (168 atoms): 415 to 2,333 s each on 16 vCPUs (AMD EPYC, Intel Xeon).", "HSE06 single point, 4 runs (168 atoms): 967 to 1,011 s each on 16 vCPUs (AMD EPYC)."]}